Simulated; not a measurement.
{"reaction": "[ReO₃(OH)(H₂O)] + HF ⇌ [ReO₃F(H₂O)₂]", "what": "Exchange of hydroxide, oxide or water for HF, to give Re(VII) with 1 × fluoride, at a net charge of 0", "ligand": {"name": "fluoride", "as_a_neutral_molecule": "HF", "SMILES_without_its_movable_protons,_and_with_its_donors_numbered": "[F-:1]"}, "about": "An equilibrium in water at 25 °C and infinite dilution, of the sort that decides what wet etches, cleans and polishes dissolve and keep in solution. A complex here has one central atom, and is given in its lowest form found, with whatever number of bound waters that has. Ions and ligands are crossed to fill series, so many of these species would really precipitate, polymerise or react further, or form too slowly to be seen, and none of that is considered.", "series": ["Exchange of hydroxide, oxide or water for HF, to give M(VII) with 1 × fluoride, at a net charge of 0", "Exchange of hydroxide, oxide or water for L, with a charge of 0, to give Re(VII) with 1 × L, at a net charge of 0", "Exchange of hydroxide, oxide or water for HF, to give Re(VII) with n × fluoride, at a net charge of 0", "Exchange of hydroxide, oxide or water for HF, to give Re(VII) with 1 × fluoride, at a net charge of q"], "method": {"solvent": "There are two models of the water, both inside a continuum. The fuller one gives each solute 12 explicit outer waters, beyond any that are bound to its centre. The other has no outer waters. The continuum has no hydrogen bonds, and hydrates small or highly charged ions too weakly, so without outer waters a reaction that neutralises charge is often too favourable by many powers of ten.", "structures": "The learned potential OrbMol-v2, with a cheap continuum and corrections from DFT, searched the number of bound waters, the donors, the protons' places, the shape and the conformation. The lowest forms were then relaxed in B3LYP-D4 by PySCF, in C-PCM water with SMD's radii, with def2-SVP on H to F, def2-TZVP on heavier atoms (less the main groups' f functions), and diffuse functions on N, chalcogens and halogens. They were ranked by their free energy in ωB97M-V, the main method, less 8 kJ/mol for each bound water, which is our estimate of its gain from outer waters. The lowest was given outer waters, as were any close second and any likely form with one or two more bound waters, which may last only among outer ones. The lowest of those was then taken, by that method and the potential's vibrations, or by DFT's own where those were in doubt. It's used in every method. The model with no outer waters uses the form from which that cluster was begun, which needn't be its own lowest. Except under its clusters, a species is described below as it is with no outer waters.", "outer_waters": "The learned potential searched about 250 arrangements of the outer waters on that form, and B3LYP-D4 relaxed the whole of the likeliest cluster in which the solute keeps its protons and ligands. Its vibrations are from one-sided differences of DFT's forces, less the potential's estimate of their anharmonic error. A solute X has the chemical potential of X(H₂O)₁₂, less that of (H₂O)₁₂ at a twelfth of the liquid's concentration. One minimum so stands for the liquid's many arrangements. Bound waters may come off as it relaxes, which leaves more than 12 outer ones, and those further ones are subtracted at water's own chemical potential. The solute's conformation isn't searched again among the waters, so it may keep an inner hydrogen bond that they would really open. A free ligand, or an ion with only water's ligands, usually has the mean of two or three independent searches. Any CCSD(T) value with outer waters is ωB97M-V's, plus what CCSD(T) changes in the reaction without them, in which each proton is for this counted as H₃O⁺ less H₂O. There is none if a species has another form among the waters.", "free_energies": "All methods share the terms for nuclear motion: a rigid rotor with B3LYP-D4's unscaled harmonic vibrations, from differences of its forces, with Grimme's free-rotor entropy for modes under about 100 cm⁻¹. Small imaginary wavenumbers, which waters' nearly free turns often give, count as real. The terms include the spin's multiplicity and the symmetry number, which for a complex and its clusters is that of its donors on the nearest ideal polyhedron, halved if it's chiral and its ligand isn't. A linear complex has the whole molecule's, if that is larger. Other forms, conformers and orbital degeneracy aren't counted. Solutes are at 1 mol/L, and water is the pure liquid.", "stand_ins": "So it searched again, with a closed-shell element standing in for the centre, for the outer waters of [ReO₃(OH)(H₂O)], and for the outer waters of [ReO₃F(H₂O)₂]. DFT relaxed both results with the real element, and the second was taken if it was clearly lower or a new form.", "energies": "Final energies are single points by PySCF, in the def2-TZVPD basis with density fitting, in SMD's continuum of water at 25 °C, with SMD18's radii for Br and I and at least 2 Å for each metal. Elements past Kr have def2's scalar-relativistic core potentials, and there is no other relativity, no spin–orbit coupling and no counterpoise correction. The second continuum is C-PCM, with 1.2 times the van der Waals radii (1.32 Å for H, and at least 2.4 Å for metals) and no surface tensions. The values in a vacuum are on the same structures. There most ions with two or more negative charges don't bind their last electrons, which only the basis holds in. CCSD(T) is a composite estimate of its basis limit in a vacuum, with ωB97M-V's solvation energy added: Hartree–Fock in quadruple zeta, MP2's correlation extrapolated from triple and quadruple zeta (both by PySCF), and Psi4's DLPNO-CCSD(T) less its local MP2 in triple zeta, with its normal cut-offs, but for a tight one on pairs and looser ones on triples. The bases are jun-cc-pV(n+d)Z for H, B to F and Al to Cl, cc-pwCVnZ for the d block, and aug-cc-pwCVnZ less its highest diffuse shell for the heavier p block, with core potentials from Cu on. The d block's outer cores and the heavier p block's d shells are correlated, and other cores are frozen. On 14 small reactions of ours, the local approximation was 0.014 eV (0.6% of their mean size) from canonical CCSD(T) on average, and at most 0.04 eV (3%), and bound every complex a little too weakly. The local approximation can err more for a metal's oxo ions than for other species. On seven such reactions it was within 0.04 eV of canonical CCSD(T) for four, and off by 1.0, 2.2 and 2.3 powers of ten for the rest, the last being for HMnO₄'s pKa with no outer waters, which it puts at −2.0 against the canonical −4.3 (about 50% off).", "water": "With outer waters, a water molecule's chemical potential is the step from (H₂O)₁₂ to (H₂O)₁₃, by the means of about 16 searches of each. Without them, it's that of one molecule in the continuum, at 55.34 mol/L.", "properties": "Charges, spins and Wiberg's bond orders are of ωB97M-V's orbitals in SMD, in intrinsic atomic orbitals that are built on the free atoms' Hartree–Fock orbitals. The frontier levels are that calculation's too, where the lowest empty one is often a diffuse state, and the dipole is about the centre of mass.", "tests": "Of 464 species that were searched again with twice the starts, 13 came out over 14 kJ/mol lower with outer waters, which is 2.5 powers of ten in a constant, and 13 as much higher. The largest fall was 25 kJ/mol. Of 925 searches of outer waters on ions that had several, 1 ended over 25 kJ/mol above their middle one, or the lower of two. Such a stray is left out, but wouldn't be noticed in a complex with a ligand, which nearly always has only one. In 189 reactions with no outer waters, ωB97M-V/def2-QZVPPD was 2.9 kJ/mol from the main method on average (4.2% of their free energies' mean size). In 189 reactions with no outer waters, ωB97M-V by Psi4 was 0.9 kJ/mol from the main method on average (1.3% of their free energies' mean size).", "runs": "The runs below include those on rival forms, whose warnings needn't apply to the forms that are used."}, "results": [{"model": "with 12 outer waters", "equation": "[ReO₃(OH)(H₂O)] + HF ⇌ [ReO₃F(H₂O)₂]", "known_error": "We found too few measured constants of this sort to check it. As a rough guide, this is the check of our binding constants. Against 553 binding constants that were measured, or follow from measured constants, ωB97M-V's values with 12 outer waters were 2.5 powers of ten off on average (50% of their mean size), with a mean error of +1.8.", "scatter": "Independent searches of one solute's outer waters scatter by about 6 kJ/mol, which here is a standard deviation of about 1.4 in the value.", "log₁₀ K of exchange": {"ωB97M-V": 4.1, "PBE0-D3(BJ)": 1.7, "r²SCAN-D4": 3.0, "CCSD(T)": 3.9}, "agreement": "The 4 methods agree in sign, and span 2.4, or 59% of ωB97M-V's value. They share the structures and the model of the water, whose errors aren't in that spread."}, {"model": "with no outer waters", "equation": "[ReO₃(OH)(H₂O)] + HF ⇌ [ReO₃F(H₂O)₂]", "known_error": "We found too few measured constants of this sort to check it. As a rough guide, this is the check of our binding constants. Against 553 binding constants that were measured, or follow from measured constants, ωB97M-V's values with no outer waters were 9.3 powers of ten off on average (185% of their mean size), with a mean error of +9.3.", "log₁₀ K of exchange": {"ωB97M-V": 2.4, "PBE0-D3(BJ)": 1.7, "r²SCAN-D4": 3.9, "LC-ωPBE-D3(BJ)": 2.5, "CCSD(T)": 2.2}, "agreement": "The 5 methods agree in sign, and span 2.2, or 92% of ωB97M-V's value. They share the structures and the model of the water, whose errors aren't in that spread.", "in_another_continuum": {"ωB97M-V in C-PCM": 3.1}}], "free_energy's_parts_kJ_per_mol": {"ωB97M-V energy in a vacuum": -28.5, "ωB97M-V SMD solvation": -26.9, "B3LYP-D4 nuclear motion, with spin and symmetry": 41.7, "total with no outer waters": -13.7, "ωB97M-V change to the model with outer waters": -9.5, "total with 12 outer waters": -23.2}, "species": [{"species": "[ReO₃(OH)(H₂O)]", "spin": "singlet", "coordination_number": 5, "shape": "distorted trigonal bipyramidal", "opposite_each_other": ["H₂O and O"], "bonds_to_the_centre": [{"donor": "O", "B3LYP-D4_lengths_Å": [1.709, 1.717, 1.718], "ωB97M-V_bond_orders": [1.6, 1.51, 1.51]}, {"donor": "OH", "B3LYP-D4_lengths_Å": [1.892], "ωB97M-V_bond_orders": [0.75]}, {"donor": "H₂O", "B3LYP-D4_lengths_Å": [2.414], "ωB97M-V_bond_orders": [0.16]}], "ωB97M-V_charges_e": {"Re": 2.25, "O, on average": -0.67, "OH": -0.37, "H₂O": 0.12}, "most_positive_proton": {"on": "O", "ωB97M-V_charge_e": 0.437, "B3LYP-D4_bond_length_Å": 0.975}, "ωB97M-V_levels_eV": {"highest filled": -11.343, "lowest empty": -0.526}, "ωB97M-V_dipole_D": 5.49, "ωB97M-V_SMD_solvation_energy_kJ_per_mol": -92.4, "CCSD_T1_diagnostic": 0.0234, "B3LYP-D4_zero_point_energy_kJ_per_mol": 125.7, "symmetry_number": 1, "searched": {"relaxations by the learned potential": 264, "constitutions ranked by DFT": 8, "forms that DFT began to relax": 6}, "other_forms": [{"form": "[ReO₃(OH)]", "spin": "singlet", "shape": "tetrahedral", "donors": {"O": 3, "OH": 1}, "free_energy_above_it_with_no_outer_waters_kJ_per_mol": {"ωB97M-V": -11.8, "PBE0-D3(BJ)": -14.0, "r²SCAN-D4": -6.9, "LC-ωPBE-D3(BJ)": -14.7}}], "its_clusters_with_outer_waters": [{"hydrogen_bonds_given_to_the_outer_waters": 3, "hydrogen_bonds_taken_from_them": 2, "ωB97M-V_charge_on_them_e": 0.22, "B3LYP-D4_bonds_to_the_centre_Å": {"O": [1.72, 1.72, 1.723], "OH": [1.855], "H₂O": [2.38]}, "ωB97M-V_chemical_potential_less_that_with_no_outer_waters_kJ_per_mol": 5.4}, {"hydrogen_bonds_given_to_the_outer_waters": 3, "hydrogen_bonds_taken_from_them": 4, "ωB97M-V_charge_on_them_e": 0.15, "B3LYP-D4_bonds_to_the_centre_Å": {"O": [1.713, 1.728, 1.729], "OH": [1.846], "H₂O": [2.384]}, "ωB97M-V_chemical_potential_less_that_with_no_outer_waters_kJ_per_mol": 5.3}]}, {"species": "HF", "spin": "singlet", "most_positive_proton": {"on": "F", "ωB97M-V_charge_e": 0.511, "B3LYP-D4_bond_length_Å": 0.936}, "ωB97M-V_most_negative_donor's_charge_e": -0.51, "ωB97M-V_levels_eV": {"highest filled": -14.327, "lowest empty": 2.126}, "ωB97M-V_dipole_D": 2.17, "ωB97M-V_SMD_solvation_energy_kJ_per_mol": -17.9, "CCSD_T1_diagnostic": 0.01, "B3LYP-D4_zero_point_energy_kJ_per_mol": 23.4, "symmetry_number": 1, "searched": {"relaxations by the learned potential": 88, "constitutions ranked by DFT": 1, "forms that DFT began to relax": 1}, "its_clusters_with_outer_waters": [{"hydrogen_bonds_given_to_the_outer_waters": 1, "hydrogen_bonds_taken_from_them": 2, "ωB97M-V_charge_on_them_e": 0.17, "ωB97M-V_chemical_potential_less_that_with_no_outer_waters_kJ_per_mol": -12.1}, {"hydrogen_bonds_given_to_the_outer_waters": 1, "hydrogen_bonds_taken_from_them": 1, "ωB97M-V_charge_on_them_e": 0.16, "ωB97M-V_chemical_potential_less_that_with_no_outer_waters_kJ_per_mol": -9.1}, {"hydrogen_bonds_given_to_the_outer_waters": 1, "hydrogen_bonds_taken_from_them": 2, "ωB97M-V_charge_on_them_e": 0.17, "ωB97M-V_chemical_potential_less_that_with_no_outer_waters_kJ_per_mol": -8.6}]}, {"species": "[ReO₃F(H₂O)₂]", "spin": "singlet", "coordination_number": 6, "shape": "distorted octahedral", "opposite_each_other": ["H₂O and O", "H₂O and O"], "bonds_to_the_centre": [{"donor": "F", "B3LYP-D4_lengths_Å": [1.957], "ωB97M-V_bond_orders": [0.47]}, {"donor": "O", "B3LYP-D4_lengths_Å": [1.712, 1.712, 1.72], "ωB97M-V_bond_orders": [1.58, 1.57, 1.52]}, {"donor": "H₂O", "B3LYP-D4_lengths_Å": [2.293, 2.293], "ωB97M-V_bond_orders": [0.21, 0.21]}], "ωB97M-V_charges_e": {"Re": 2.23, "F": -0.6, "O, on average": -0.65, "H₂O, on average": 0.16}, "most_positive_proton": {"on": "O", "ωB97M-V_charge_e": 0.442, "B3LYP-D4_bond_length_Å": 0.973}, "ωB97M-V_levels_eV": {"highest filled": -11.232, "lowest empty": -0.493}, "ωB97M-V_dipole_D": 11.9, "ωB97M-V_SMD_solvation_energy_kJ_per_mol": -137.2, "CCSD_T1_diagnostic": 0.0222, "B3LYP-D4_zero_point_energy_kJ_per_mol": 161.9, "symmetry_number": 1, "searched": {"relaxations by the learned potential": 132, "constitutions ranked by DFT": 5, "forms that DFT began to relax": 6}, "other_forms": [{"form": "[ReO₃F(H₂O)]", "spin": "singlet", "shape": "trigonal bipyramidal", "donors": {"F": 1, "O": 3, "H₂O": 1}, "free_energy_above_it_with_no_outer_waters_kJ_per_mol": {"ωB97M-V": 7.5, "PBE0-D3(BJ)": 5.2, "r²SCAN-D4": 12.8, "LC-ωPBE-D3(BJ)": 6.1}}], "B3LYP-D4_harmonic_wavenumbers_cm⁻¹": "59 129 155 170 178 218 232 244 309 324 364 369 370 477 502 537 666 682 919 931 1006 1579 1582 3726 3729 3802 3805", "B3LYP-D4_atoms_Å": "Re 0.000 0.000 0.000; F 0.219 -1.010 1.662; O 1.643 0.466 -0.121; O -0.559 0.039 -1.626; O -0.759 1.350 0.730; O -1.966 -1.145 0.288; O 0.640 -2.113 -0.618; H -2.001 -1.717 1.075; H -2.221 -1.706 -0.465; H 0.717 -2.748 0.114; H 0.083 -2.539 -1.293", "its_clusters_with_outer_waters": [{"hydrogen_bonds_given_to_the_outer_waters": 4, "hydrogen_bonds_taken_from_them": 4, "ωB97M-V_charge_on_them_e": 0.23, "B3LYP-D4_bonds_to_the_centre_Å": {"F": [1.967], "O": [1.716, 1.72, 1.736], "H₂O": [2.207, 2.211]}, "ωB97M-V_chemical_potential_less_that_with_no_outer_waters_kJ_per_mol": -14.1}], "the_first_cluster's_B3LYP-D4_atoms_Å": "Re 0.000 0.000 0.000; F -0.137 -0.250 1.946; O 1.668 -0.402 -0.035; O -0.487 -0.234 -1.650; O -0.002 1.712 0.159; O -2.177 0.028 0.366; O -0.450 -2.148 0.270; H -2.496 -0.110 1.310; H -2.726 -0.617 -0.187; H -0.983 -2.374 1.092; H -0.902 -2.606 -0.491; O -1.876 -2.744 2.428; H -2.421 -1.945 2.618; H -2.514 -3.456 2.265; O -0.525 -2.050 -3.770; H -0.450 -1.303 -3.140; H -1.110 -1.727 -4.473; O -2.783 1.939 3.942; H -3.529 2.444 4.299; H -2.426 2.493 3.201; O -5.839 1.436 -0.700; H -5.573 0.992 -1.541; H -6.664 1.905 -0.894; O -1.743 -3.368 -1.744; H -1.726 -4.336 -1.788; H -1.335 -3.035 -2.585; O -3.279 2.475 -0.322; H -2.897 1.609 -0.053; H -4.242 2.291 -0.391; O -3.313 -0.409 2.696; H -4.205 -0.419 2.273; H -3.219 0.436 3.206; O -2.372 1.594 -2.840; H -2.650 2.073 -2.027; H -1.701 0.961 -2.516; O -3.714 -1.628 -0.944; H -3.130 -2.339 -1.295; H -4.068 -1.132 -1.720; O -4.659 0.124 -2.823; H -3.831 0.654 -2.968; H -5.021 -0.069 -3.700; O -5.515 -0.723 1.077; H -4.963 -1.238 0.454; H -5.731 0.084 0.559; O -1.790 3.384 1.833; H -0.998 2.923 1.503; H -2.444 3.227 1.113"}], "run_times": ["a search by a learned potential (OrbMol-v2, with a cheap continuum), with single points by B3LYP-D4 in C-PCM water in PySCF, 3 runs (2 to 12 atoms): 18 to 115 s each on 8 vCPUs (AMD EPYC).", "relaxation of the likeliest forms by B3LYP-D4 in C-PCM water, in PySCF, 3 runs (2 to 9 atoms): 16 to 202 s each on 4 vCPUs (AMD EPYC).", "a search by a learned potential (OrbMol-v2, with a cheap continuum), with single points and forces by B3LYP-D4 in C-PCM water in PySCF, 2 runs (11 to 12 atoms): 92 to 93 s each on 8 vCPUs (Intel Xeon).", "vibrations by B3LYP-D4 in C-PCM water, in PySCF, 6 runs (2 to 11 atoms): 5 to 271 s each on 4 vCPUs (AMD EPYC, Intel Xeon).", "def2-TZVPD single points in PySCF, in four functionals in SMD water, and in ωB97M-V also in C-PCM and a vacuum, 9 runs (2 to 11 atoms): 9 to 268 s each on 4 vCPUs (AMD EPYC).", "a search of outer waters by a learned potential (OrbMol-v2, with a cheap continuum), 8 runs (38 to 47 atoms): 361 to 978 s each on 32 vCPUs (AMD EPYC, Intel Xeon).", "relaxation with outer waters by B3LYP-D4 in C-PCM water, in PySCF, 13 runs (38 to 47 atoms): 313 to 1,214 s each on 16 vCPUs (AMD EPYC, Intel Xeon).", "a search of outer waters by a learned potential (OrbMol-v2, with a cheap continuum), with a closed-shell stand-in for the centre, 5 runs (42 to 47 atoms): 410 to 1,340 s each on 32 vCPUs (AMD EPYC, Intel Xeon).", "def2-TZVPD single points in PySCF, in three functionals in SMD water, 3 runs (45 to 47 atoms): 757 to 989 s each on 16 vCPUs (AMD EPYC, Intel Xeon).", "vibrations with outer waters by B3LYP-D4 in C-PCM water, in PySCF, 7 runs (38 to 47 atoms): 856 to 2,561 s each on 32 vCPUs (AMD EPYC, Intel Xeon).", "def2-TZVPD single points in PySCF, in three functionals in SMD water, 3 runs (38 atoms): 551 to 857 s each on 8 vCPUs (AMD EPYC, Intel Xeon).", "relaxation of the likeliest forms by B3LYP-D4 in C-PCM water, in PySCF (11 atoms): 228 s on 8 vCPUs (Intel Xeon)."]}